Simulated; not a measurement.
{"formula": "Ag2Ta4O11", "space_group": "R-3c", "property": "point defect", "of": {"defect": "N on O's site", "site": ["O", "36f", 0.0347, 0.2768, 0.531]}, "method": {"name": "r²SCAN supercell at one k-point, searched from several starting structures in PBEsol, corrected for its size, and set against HSE06's band edges", "program": "VASP 6.6.1, with our DFT code for the band edges and the permittivity, our DFT code for the search for higher spins, and pydefect 0.10.1 for the correction", "known_error": "Twenty-four acceptors' levels were 0.26 eV from measured ones on average, and mostly too deep; formation energies were 0.5 eV off for Schottky and Frenkel pairs, nearly all in halides, and a like calculation of neutral oxygen vacancies was 0.8 eV off."}, "notes": ["The remaining notes are on the crystal's structure and ground state.", "r²SCAN puts Cu's and Ag's filled d levels too high, so such a compound's gap is typically 0.8 to 1.5 eV too narrow, and can close."], "caution": "Some of these results are doubtful; see the notes after them.", "structure": {"cell": {"a": 6.213, "c": 36.957}, "sites": [["Ag", "12c", 0, 0, 0.1707], ["Ta", "6b", 0, 0, 0], ["Ta", "18e", 0.3635, 0, 0.25], ["O", "12c", 0, 0, 0.0932], ["O", "18e", 0.752, 0, 0.25], ["O", "36f", 0.0347, 0.2768, 0.531]], "relaxed_in": "r²SCAN", "starting_structure": "a calculated one from the Materials Project"}, "values": {"host_band_gap_eV": 4.13, "stable_charges": null, "transition_levels": [{"charges": "+3/+1", "above_valence_band_eV": null, "below_conduction_band_eV": null}, {"charges": "+1/0", "above_valence_band_eV": null, "below_conduction_band_eV": null}, {"charges": "0/-1", "above_valence_band_eV": null, "below_conduction_band_eV": null}], "formation_energy_with_fermi_level_at_valence_band_top_eV": {"+3": null, "+1": null, "0": 4.77, "-1": 6.24}, "formation_energy_with_fermi_level_in_mid_gap_eV": 4.18, "growth_for_these_energies": {"chemical_potentials_from_elements_at_0_K_eV": {"N": -1.03, "O": -0.91}, "in_equilibrium_with": ["elemental Ag", "N₂ gas at 1000 K and 1 bar", "solid Ta₂O₅ (structure by analogy)"]}, "unpaired_electrons": {"+3": null, "+1": null, "0": 1, "-1": 0}, "capture_of_a_carrier": {"charge_before": 0, "captures": "electron", "zero_phonon_line_eV": 2.65, "relaxation_energy_eV": 0.93, "mean_phonon_energy_meV": 54, "huang_rhys_factor": null, "classical_barrier_to_nonradiative_capture_eV": null, "emission_peak_if_radiative_eV": 1.72, "emission_width_at_300_K_eV": 0.6}}, "ground_state": {"method": "r²SCAN", "program": "our DFT code", "energy_above_hull_meV_per_atom": 0, "magnetic_order": "none"}, "notes_on_the_results": {"notes": ["Charges from +3 to −1 were calculated, in a supercell of 102 atoms whose images lie 10.8 Å apart. There, at one mean-value k-point, away from Γ, VASP relaxed 18 defect structures with PBEsol, and then, with r²SCAN, the best at each charge that the defect held. A relaxation stops, often at its first step in the second functional, once it is predicted to gain under 4 meV more in the first or 8 meV in the second, and that gain is counted. One that runs out of steps may have up to 50 meV left. The size correction (after Kumagai and Oba) uses a static permittivity of 59 to 107 by axis. Of three sites it is on the one that is lowest at a charge of −1, by 0.24 and 0.36 eV in PBEsol. Its other charges were started only there, and on another site its levels may differ.", "Aligned by the mean electrostatic potential, HSE06's valence-band top lies 0.83 eV below r²SCAN's, and its conduction-band bottom 0.47 eV above r²SCAN's, whose gap is 2.83 eV with the supercell's settings. These values leave out spin–orbit coupling, which narrows the ground state's gap by 0.04 eV. Unless it is said below, a deep level stays put while those edges move, so its depth changes by that edge's shift.", "At a charge of −1, it has 2 Ta at 1.95 Å and 2 Ag at 2.34 Å, where O had 2 Ta at 1.98 Å. At a charge of 0, with one unpaired electron and 62% of the atoms' spin on one N and one Ag, it has 2 Ta at 2.06 to 2.09 Å and 2 Ag at 2.21 to 2.26 Å, where O had 2 Ta at 1.98 Å. At a charge of +1, with two unpaired electrons and 44% of the atoms' spin on one N, it has 2 Ta at 2.17 Å and 2 Ag at 2.24 Å, where O had 2 Ta at 1.98 Å. At a charge of +3, with two unpaired electrons and 72% of the atoms' spin on one N and one Ag, it has 1 O at 1.38 Å, where O had 2 Ta at 1.98 Å (of which 2 Ta are now 2.32 to 3.20 Å away), and lies 1.1 Å off the site.", "By these energies the crystal can't form from O₂ at 1000 K and 1 bar (−1.10 eV for O), so the growth that needs the least of that gas is taken, whether or not it is the best.", "Where a closed shell's last filled and first empty orbitals lay close in energy and were at least partly localised, our DFT code relaxed it in r²SCAN both without spin and as a triplet. For the charge of +3, where they lay 0.20 eV apart, the triplet was then relaxed in VASP too, and there it lies 0.57 eV lower than the closed shell, and so takes its place. No state with opposed spins and no net moment was sought.", "At a charge of 0 the defect can capture an electron from the conduction-band bottom, which frees 2.65 eV. The atoms then move, by 3.8 amu^½ Å in mass-weighted distance, and give 0.93 eV to phonons, so the emission peaks at 1.72 eV. Of that relaxation, 0.29 eV is the correction for the cell's size, mostly for the ions' polarisation beyond it. The motion and its forces are only those within the cell. By the forces that set off that motion, the phonons' mean energy is 54 meV. That makes the band 0.53 eV wide at half its height in the cold, and 0.60 eV at 300 K. The classical barrier to capture and the Huang–Rhys factor are too sensitive to the small forces that were left on the initial structure to be given. Any error in HSE06's gap passes into these energies. Stiff modes rule the phonons' mean energy, so a Huang–Rhys factor made from it would be a lower bound. In our tests in GaN, this method's emission peaks were 0.15 to 0.9 eV too low.", "This method gives each carrier all of its band edge's move from r²SCAN to HSE06, or none of it, though a carrier may really take a part. Carriers that several atoms near the defect share are given none, which may leave the calculated state too low at a charge of +3, +2, +1 and 0. So the energy at a charge of +2 or +1 turns on that, and isn't settled. That leaves the list of stable charges and the levels (+3/+1) and (+1/0) unsettled.", "By this method, the last hole at a charge of +3 is bound hardly more deeply, if at all, than one that traps itself in the perfect crystal, which gains 0.73 eV with its self-interaction avoided. So it may belong or pass to the host, and that charge may not be stable. Each charge's spin was chosen at a k-point that splits degenerate levels, and in PBEsol unless another came close there or a triplet was run as above, so a higher one may be the true one. Only the nearest neighbours are listed, so longer bonds may be left out. In such a compound of Ta, HSE06's gap may be too wide as well as too narrow, and the levels' depths err with it. The edges' error also passes into the formation energies of charged states, and of those with a shallow or localised carrier.", "With two or more holes, this defect may have a lower structure than the search found, since the atoms around it can then bond or move in more ways than were tried. So the values that this is likeliest to change aren't given, and the others are for the structures that were found."]}, "run_times": {"this_property": ["Our DFT code, r²SCAN single point (34 atoms, 32 k-points): 22 s on 4 vCPUs (Intel Xeon Platinum 8259CL).", "Our DFT code, HSE06 single point with band energies (34 atoms, 32 k-points, bands at 2 k-points): 96 s on 16 vCPUs (AMD EPYC).", "Our DFT code, r²SCAN single point with band energies (34 atoms, 50 k-points, bands at 4 k-points): 31 s on 4 vCPUs (Intel Xeon Platinum 8124M).", "Our DFT code, r²SCAN DFPT Γ-point phonons, permittivity and Born charges with their ground state (34 atoms, 49 k-points, further k-points of its own for the field's response): 2.8 min on 16 vCPUs (AMD EPYC).", "pydefect, finite-size charge corrections, 30 runs: 2 to 6 s each on 4 vCPUs, summing to 81 s.", "Our DFT code, r²SCAN relaxation of a supercell's atoms, to compare its spins, 2 runs (102 atoms, 1 k-point, 7 steps): 12 min and 23 min (spin-polarised) on 4 vCPUs (Intel Xeon).", "Its runs, timed or not, include those on the perfect crystal, and any on an element, but not those behind its hull of competing phases."]}}